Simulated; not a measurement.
{"formula": "ScPdAs", "space_group": "Pnma", "property": "orbital make-up of the electronic states", "method": {"name": "r²SCAN, with Löwdin's projections of the states", "program": "our DFT code", "known_error": "In our tests on 61 crystals, our DFT code and VASP agreed within 0.05 eV on a centre and 1 point on a share nine times in ten, but another choice of orbitals often changes a share by 10 to 60% of itself, and typically moves a centre by 0.1 eV, or by 0.3 for an early metal's d and 0.7 for a metal's p."}, "notes": ["Our DFT code projects the states on free atoms' orbitals, made orthogonal by Löwdin's method, and our own script averages over energy, so counts and shares are approximate.", "A shell's centre is the mean energy of the middle 80% of its filled states, over all its element's atoms, and its marks are the means around their 10% and 90% points. Its count includes its share of the bonds, so a formally empty shell has one too.", "Energies are from the Fermi level, and states are counted down to −12 eV, or −17 for Sc 3d, As 4s and As 4p. A shell may have gaps between its marks, so its centre is a mean and needn't be a level. Weight in a distant band can pull a mark far out, and the centre too.", "Densities of states are of both spins, and are converged to about 5%, except beside narrow peaks and in dips. Those at the Fermi level are averaged over about 0.1 eV, so beside a steep edge they take in its tail.", "The rest of the states lies in shells that aren't named, such as most elements' outer s, or in no orbital, as between the atoms. Most metals' empty p shells aren't projected on, so their neighbours' counts and shares take in part of that weight.", "The d shell of Sc is wide enough to take in part of the neighbours' states, so its weight in the filled states and at the Fermi level can be too high."], "caution": "The crystal's structure or ground state is in some doubt; see the notes after the results.", "structure": {"cell": {"a": 6.733, "b": 3.937, "c": 7.732}, "sites": [["Sc", "4c", 0.0383, 0.25, 0.1878], ["Pd", "4c", 0.1384, 0.25, 0.5624], ["As", "4c", 0.238, 0.25, 0.8765]], "relaxed_in": "r²SCAN", "starting_structure": "a calculated one from the Alexandria database"}, "values": {"filled_shells": {"Sc 3d": {"electrons_per_atom": 1.9, "centre_eV": -2.8, "lower_mark_eV": -7.4, "upper_mark_eV": -0.9}, "Pd 4d": {"electrons_per_atom": 9.2, "centre_eV": -3.73, "lower_mark_eV": -5.5, "upper_mark_eV": -1.8}, "As 4s": {"electrons_per_atom": 1.5, "centre_eV": -12.23, "lower_mark_eV": -12.7, "upper_mark_eV": -8.4}, "As 4p": {"electrons_per_atom": 4.0, "centre_eV": -4.18, "lower_mark_eV": -6.3, "upper_mark_eV": -1.3}}, "states_at_the_fermi_level_per_eV_per_atom": 0.028, "mean_states_per_eV_per_atom_in_ranges_from_the_fermi_level": {"−1.5 to 0 eV": 0.41, "−0.3 to 0 eV": 0.028, "0 to 0.3 eV": 0.079, "0 to 1.5 eV": 0.61}, "shares_at_the_fermi_level_percent": {"Sc 3d": 74, "Pd 4d": 10, "As 4p": 7, "the rest": 8}, "states_at_the_fermi_level_per_eV_per_atom_of_its_element": {"Sc 3d": 0.063, "Pd 4d": 0.009, "As 4s": 0.0, "As 4p": 0.006}}, "ground_state": {"method": "r²SCAN", "program": "our DFT code", "energy_above_hull_meV_per_atom": 0, "magnetic_order": "none"}, "notes_on_the_results": {"notes": ["Within 1.5 eV of the Fermi level the density of states, per eV and atom and averaged over about 0.1 eV, is highest (1.05) at +1.45 eV. Within 1.5 eV of the Fermi level it is lowest (0.019) at −0.05 eV.", "The remaining notes are on the crystal's structure and ground state.", "The ground state's bands, in r²SCAN, touch or overlap only slightly, and that functional can close a real gap."]}, "run_times": {"this_property": ["Our DFT code, r²SCAN single point with density of states (12 atoms, 270 k-points, 1,530-point k-mesh for the density of states): 40 s on 16 vCPUs (AMD EPYC)."]}}